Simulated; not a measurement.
{"formula": "C4H5N3", "space_group": "Cmc2_1", "property": "orbital make-up of the electronic states", "method": {"name": "r²SCAN+rVV10, with Löwdin's projections of the states", "program": "our DFT code", "known_error": "In our tests on 61 crystals, our DFT code and VASP agreed within 0.05 eV on a centre and 1 point on a share nine times in ten, but another choice of orbitals often changes a share by 10 to 60% of itself, and typically moves a centre by 0.1 eV, or by 0.3 for an early metal's d and 0.7 for a metal's p."}, "notes": ["Our DFT code projects the states on free atoms' orbitals, made orthogonal by Löwdin's method, and our own script averages over energy, so counts and shares are approximate.", "A shell's centre is the mean energy of the middle 80% of its filled states, over all its element's atoms, and its marks are the means around their 10% and 90% points. Its count includes its share of the bonds, so a formally empty shell has one too.", "What a shell has below the lowest energy that is counted, as in the 2s bands of N, O and F, is left out, so its count can be short.", "Energies are from the valence-band top, and states are counted down to −12 eV. A shell may have gaps between its marks, so its centre is a mean and needn't be a level. Weight in a distant band can pull a mark far out, and the centre too.", "The shares of the highest filled and the lowest empty state are means over any states that are degenerate with them. Those within 0.3 eV can differ, since a flatter band nearby can outweigh that state.", "The rest of the states lies in shells that aren't named, such as most elements' outer s, or in no orbital, as between the atoms.", "The remaining notes are on the crystal's structure and ground state.", "In a crystal of molecules, the gap in r²SCAN+rVV10 was typically 35 to 45% narrower than by G₀W₀ in our tests."], "values": {"filled_shells": {"C 2p": {"electrons_per_atom": 2.7, "centre_eV": -4.96, "lower_mark_eV": -8.9, "upper_mark_eV": -2.0}, "H 1s": {"electrons_per_atom": 0.6, "centre_eV": -5.32, "lower_mark_eV": -9.9, "upper_mark_eV": -2.1}, "N 2p": {"electrons_per_atom": 3.6, "centre_eV": -3.0, "lower_mark_eV": -6.9, "upper_mark_eV": -0.4}}, "shares_within_0.3_eV_of_the_valence_band_top_percent": {"N 2p": 78, "C 2p": 6, "H 1s": 3, "the rest": 13}, "shares_within_0.3_eV_of_the_conduction_band_bottom_percent": {"C 2p": 44, "N 2p": 39, "H 1s": 6, "the rest": 10}, "shares_of_the_highest_filled_state_percent": {"N 2p": 78, "C 2p": 6, "H 1s": 4, "the rest": 12}, "shares_of_the_lowest_empty_state_percent": {"C 2p": 44, "N 2p": 40, "H 1s": 7, "the rest": 9}}, "structure": {"cell": {"a": 11.496, "b": 5.137, "c": 7.532}, "sites": [["C", "8b", 0.1073, 0.0787, 0], ["C", "8b", 0.1313, 0.2865, 0.1289], ["H", "4a", 0, 0.2875, 0.8375], ["H", "8b", 0.1064, 0.1077, 0.57], ["H", "8b", 0.1805, 0.075, 0.9073], ["N", "4a", 0, 0.1132, 0.9013], ["N", "8b", 0.1471, 0.4588, 0.2245]], "relaxed_in": "r²SCAN+rVV10", "starting_structure": "a measured one from the Crystallography Open Database"}, "ground_state": {"method": "r²SCAN+rVV10", "program": "our DFT code", "energy_above_hull_meV_per_atom": 293, "magnetic_order": "none"}, "notes_on_the_results": {"notes": ["The remaining notes are on the crystal's structure and ground state.", "Its volume ends 10% smaller than in the measured structure from which it began. The calculation leaves out thermal and zero-point expansion.", "The crystal's relaxation began in space group P2_1 with 24 atoms in the primitive cell, and ended within 0.03 Å of the higher symmetry of space group Cmc2_1.", "Another structure of this formula, a measured one (COD 2207775) in space group C2/c, made of separate C₄H₅N₃ molecules whose atoms are bonded differently, lies 114 meV per atom below the crystal."]}, "run_times": {"this_property": ["Our DFT code, r²SCAN+rVV10 single point with density of states (24 atoms, 120 k-points, 960-point k-mesh for the density of states): 29 s on 16 vCPUs (AMD EPYC)."]}}